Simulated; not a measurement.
{"property": "binding of a point defect to a dislocation", "host": "InP", "host_structure": "zinc-blende", "dislocation": "90° Shockley partial", "burgers_vector": "1/6⟨112⟩, 2.41 Å long", "line": "⟨110⟩", "glide_plane": "{111}", "core": "In core", "form": "glide set, with the double-period reconstruction", "defect": "Cr in place of In", "series": ["Substitutes for In, and its vacancy, at the 90° Shockley partial (In core; double period) in InP, by defect", "Cr in place of In at the dislocations of InP, by dislocation"], "definition": "The defect's energy in the perfect crystal less that at its best place found at the core, each over the same cell without it, so that a positive value means attraction. The defect is defined by the atoms added and removed, and may take any shape. The main value has the Fermi level 64% of the way up each method's own gap, which is about as near to the middle as the clean cores stay neutral in HSE06, and on each side the charge that HSE06 makes stable there, among those found. The cores' own bands keep their filling.", "cell": "A periodic cell of 576 atoms, 16.7 Å long along the line, has two straight dislocations of opposite sign, joined by a ribbon of intrinsic stacking fault. Each lies 20 Å from the nearest other, and the cell was strained to cancel its mean stress, except along the line. The two cores are chemically unlike, and can carry opposite charges, which shifts each one's electrostatic potential. One dislocation takes the defect.", "method": "Plane-wave PAW DFT in our DFT code, at 0 K, with no vibrations or spin–orbit coupling. Every run has a cutoff of 330 eV (the middle of its fade, and below the program's default for many elements) and Gaussian smearing of 0.01 eV. r²SCAN relaxed the structures, at its own lattice. The values in HSE06 and a dielectric-dependent r²SCAN hybrid (10.3% exact exchange, which is 1/ε∞ in r²SCAN) are single points on those. Each supercell's energy follows our DFT code's search for lower electronic states, magnetic ones included. The reference is a perfect supercell of 576 atoms with the same length along the line. Forces are under 0.02 eV/Å, at the k-point (¼, ¼, ¼). Charged cells have Kumagai and Oba's correction, with r²SCAN's static permittivity (a mean of 12.7), and the two cells are aligned by the potential at the atoms farthest from the cores. A charge counts only where our own test finds its carriers bound to the defect, and not spread through the cell or along a core. A carrier that only a hybrid's own relaxation would trap is missed.", "search": "At the core the learned potential PET-OMat made 64 relaxations, from unlike sites and from random leaps. At each charge of the main search another learned potential relaxed 44 starts. DFT relaxed 27 structures: the lowest of those and some sites picked for their strain or bonding, and at other charges its own lowest. The perfect crystal was searched likewise, with 4 in DFT. At the charge +3 at the core, HSE06 was also run on a structure of higher spin (3 P at 2.37–2.41 Å, 3.1 Å from the core's middle), which in r²SCAN has 4 μB and lies 0.03 eV above the best. Each hybrid that ran at that charge takes the lower of the two, which in HSE06 is that structure. At the charge +2 at the core, HSE06 was also run on a structure of higher spin (3 P at 2.40–2.47 Å, 1.1 Å from the core's middle), which in r²SCAN has 5 μB and lies 0.24 eV above the best. Each hybrid that ran at that charge takes the lower of the two, which in HSE06 is that structure. At the charge 0 at the core, HSE06 was also run on a structure of higher spin (3 P at 2.41–2.45 Å, 3.6 Å from the core's middle), which in r²SCAN has 5 μB and lies 0.30 eV above the best. Each hybrid that ran at that charge takes the lower of the two, which in HSE06 is that structure.", "known_errors": "This kind of calculation missed its small check against measurements. In Si, r²SCAN binds neutral O 44% and neutral B 90% more strongly than measured, and neutral Au 53% more weakly, though measurements average over sites. A weaker check of sites, mostly against images of nitride alloys, passed with 9 of 10: in eight cases in GaN, AlN and diamond (four from one experiment) r²SCAN puts the solute on the observed side of the core, as its size alone would, and in GaN it picks the dislocation that gathers more Al, but not the one that gathers more Mg. Binding energies in other hosts, and the charge levels, are unchecked. In 15 repeats, a cell with 1.8 times the atoms changed r²SCAN's binding by 0.025 eV (3%) on average, and by up to 0.08 eV (20%) for a charged dopant in GaAs. In 5, a longer line changed it by 0.016 eV (1%) on average. In 29 random cases, two searches from different seeds, one twice as wide and neither with exchanges of atoms, gave main values within 0.05 eV in 25. For a vacancy and an interstitial in SiC they differed by 0.6 and 0.7 eV (19 and 66%). In 6 cases the energy at some charge differed by over 0.1 eV, so the other charges and the levels are less sure. On 67 bindings in 14 semiconductors, r²SCAN in VASP differed by 0.024 eV (2%) on average, and at most by 0.18 eV (43%), for Cu in InP. That leaves out five in which VASP ended in another spin state, and those in which it gave no value. In 58 tests of r²SCAN, PBEsol and RPBE on small cells, these settings gave forces within 0.5% of those at 600 eV with the default cores.", "doubts": ["A charged defect's binding here includes the electrostatic potential of a charged line, which depends on the distance to the other core, and in a real crystal on its screening."], "charge": {"at_the_core": 1, "in_the_perfect_crystal": -1}, "binding_energy_eV": {"r²SCAN": 0.58, "HSE06": 0.78, "dielectric-dependent r²SCAN hybrid": 0.57}, "agreement": "All find attraction. They span 0.21 eV, or 33% of their mean size.", "by_charge": {"+3": {"r²SCAN at the core": "4 P at 2.34–2.40 Å, 2.0 μB, but not stable while the clean core is neutral, so the core itself may hold these carriers", "r²SCAN in the perfect crystal": "not calculated"}, "+2": {"r²SCAN at the core": "4 P at 2.35–2.41 Å, 3.0 μB, but not stable while the clean core is neutral, so the core itself may hold these carriers", "r²SCAN in the perfect crystal": "not calculated"}, "+1": {"r²SCAN at the core": "3 P at 2.38–2.40 Å, 4.0 μB", "r²SCAN in the perfect crystal": "4 P at 2.34 Å, 2.0 μB", "binding_eV": {"r²SCAN": 0.74, "HSE06": 1.5}}, "0": {"r²SCAN at the core": "4 P at 2.36–2.42 Å, 3.0 μB", "r²SCAN in the perfect crystal": "4 P at 2.39–2.41 Å, 3.0 μB", "binding_eV": {"r²SCAN": 0.43, "HSE06": 0.49}}, "−1": {"r²SCAN at the core": "4 P at 2.43–2.54 Å, 4.0 μB, and metastable, as freeing carriers to a band gains 0.05 eV", "r²SCAN in the perfect crystal": "4 P at 2.41–2.45 Å, 4.0 μB"}, "−2": {"r²SCAN at the core": "not calculated", "r²SCAN in the perfect crystal": "4 P at 2.43 Å, 5.0 μB, and metastable, as freeing carriers to a band gains 0.40 eV"}}, "charge_levels": {"about": "Transitions between the charges that count, in eV above the perfect crystal's valence edge, so with no shallow, hydrogen-like ones. HSE06 has only the charges that r²SCAN makes stable, or nearly so, in or near its gap, at the core or in the crystal. The core's are given only within the window in which the clean core stays neutral, as judged by the clean array's bands and by opening a bond to trap two carriers.", "r²SCAN": {"crystal's_gap": 1.03, "in_the_perfect_crystal": {"+1/0": 0.33, "0/−1": 0.84}, "window": [0.54, 1.03], "at_the_core": {"+1/0": 0.64}, "binding_eV_with_the_Fermi_level_at_the_window's_ends": [0.53, 0.23]}, "HSE06": {"crystal's_gap": 1.36, "in_the_perfect_crystal": {"+1/0": 0.22, "0/−1": 0.8}, "window": [0.82, 1.35], "at_the_core": {"+1/−1": 1.15}, "binding_eV_with_the_Fermi_level_at_the_window's_ends": [0.88, 0.22]}}, "by_place": {"about": "r²SCAN's binding at each unlike place that it relaxed, with the charge 0 there and in the perfect crystal.", "columns": ["x from the core's middle (Å)", "y", "the clean site's volume (% over the crystal's)", "nearest atoms", "binding (eV)"], "rows": [[-3.4, 0.9, -2.7, "4 P at 2.36–2.42 Å", 0.43], [2.8, 0.9, -2.9, "4 P at 2.35–2.41 Å", 0.41], [-0.7, 0.9, 4.5, "3 P + 1 In at 2.34–2.86 Å", 0.35], [-1.4, 4.3, -4.2, "4 P at 2.36–2.39 Å", 0.27], [-0.4, -2.4, 6.3, "4 P at 2.38–2.51 Å", 0.24], [3.1, 0.9, 8.8, "3 P + 1 In at 2.34–2.82 Å", 0.18], [-3.4, 1.0, 7.6, "3 P at 2.41–2.45 Å, with 5 μB, for 3 in the crystal", 0.13], [9.3, -9.4, 0.0, "4 P at 2.39–2.40 Å", 0.04, "between the dislocations"]]}, "structures_in_r²SCAN": {"about": "Of the main states. Atoms are given in Å from the guest, with z along the line, and at the core y normal to {111}. The crystal's nearest neighbours are 2.56 Å apart. A Löwdin charge depends on its basis, and suits only a comparison of the two places.", "clean_core": {"period_ang": 8.35, "in_8.35_ang_of_line": {"rings_of_3_4_5_or_7_atoms": {"5": 4, "7": 8}, "atoms_without_their_four_usual_neighbours": {"In bonded to 1 In and 3 P": 4}}, "shortest_and_longest_bonds_ang": {"In–P": [2.5, 2.69], "In–In": [2.79, 2.79]}, "least_and_greatest_bond_angle_deg": [94, 139]}, "at_the_core": {"ang_from_the_core's_middle": 1.0, "side": "the extra half-plane's (compressed)", "clean_site's_Voronoi_volume_percent_over_the_crystal's": 4.5, "clean_site's_neighbours": {"In": 1, "P": 3}, "electron's_potential_energy_at_the_clean_site_over_the_far_atoms'_eV": 0.6, "nearest_atoms": "3 P at 2.38–2.40 Å", "ang_off_its_site": 0.58, "host_atoms_that_moved_over_0.3_bonds": 0, "Lowdin_charge_e": 0.85, "moment_added_to_the_cell_muB": 4.0, "guest's_Hirshfeld_moment_muB": 3.72, "charge_correction_eV": 0.06, "atoms": ["Cr 0.00 0.00 0.00", "P 0.65 -0.72 -2.18", "P 0.14 2.38 0.22", "P -0.69 -0.89 2.12", "In 3.19 -0.07 -1.82", "In -3.30 0.15 -1.81", "In 0.29 -3.28 -1.91", "In -3.05 -0.04 2.41", "In -0.89 3.34 -1.88", "In 0.78 0.09 3.92", "In 0.00 -3.38 2.27", "In 3.23 0.08 2.56", "In 2.50 3.34 0.24", "In -0.97 3.38 2.28", "P -4.14 -0.94 0.28", "P 4.27 -0.86 0.37", "P 1.42 -4.18 0.24"]}, "in_the_perfect_crystal": {"nearest_atoms": "4 P at 2.41–2.45 Å", "ang_off_its_site": 0.04, "host_atoms_that_moved_over_0.3_bonds": 0, "Lowdin_charge_e": 0.89, "moment_added_to_the_cell_muB": 4.0, "guest's_Hirshfeld_moment_muB": 3.51, "charge_correction_eV": 0.05, "atoms": ["Cr 0.00 0.00 0.00", "P -0.02 2.41 -0.05", "P 1.18 -0.72 -2.00", "P -2.33 -0.72 0.02", "P 1.16 -0.78 2.01", "In 1.21 -3.27 -2.07", "In -2.40 -3.28 0.01", "In -1.18 3.37 2.02", "In 1.21 -3.32 2.10", "In 2.35 3.37 -0.02", "In 3.57 0.00 2.08", "In 0.02 0.00 4.13", "In -3.60 0.03 -2.04", "In 0.03 0.03 -4.14", "In -3.62 0.02 2.06", "In -1.19 3.41 -2.08", "In 3.60 0.02 -2.11"]}}, "run_times": ["r²SCAN relaxation of the host alone in the dipole's cell, with a search for lower electronic states, in our DFT code (576 atoms): 53 s on one H100.", "a search of a defect's sites and shapes, with the learned potential PET-OMat, 2 runs (576 atoms): 139 to 186 s each on 16 vCPUs (AMD EPYC).", "r²SCAN relaxation of the defect in the dipole's cell, with a search for lower electronic states, in our DFT code, 27 runs (576 atoms): 96 to 411 s each on one H100.", "relaxations with a learned potential, and not DFT, 9 runs (576 atoms): 2 to 9 s each on one shared H100.", "r²SCAN relaxation of the host after the guest has left, in the dipole's cell, with a search for lower electronic states, in our DFT code, 3 runs (576 atoms): 65 to 73 s each on one H100.", "HSE06 single point of the defect in the dipole's cell, with a search for lower electronic states, in our DFT code, 8 runs (576 atoms): 335 to 737 s each on one H100.", "HSE06 single point of the host alone in the dipole's cell, with a search for lower electronic states, in our DFT code (576 atoms): 114 s on one H100.", "r²SCAN relaxation of carriers that the clean core traps, in the dipole's cell, with a search for lower electronic states, in our DFT code (576 atoms): 54 s on one H100.", "HSE06 single point of carriers that the clean core traps, in the dipole's cell, with a search for lower electronic states, in our DFT code (576 atoms): 113 s on one H200.", "r²SCAN relaxation of carriers that the clean core traps, in the dipole's cell, with a search for lower electronic states, in our DFT code (576 atoms): 85 s on one H200.", "dielectric-dependent r²SCAN hybrid single point of the defect in the dipole's cell, with a search for lower electronic states, in our DFT code (576 atoms): 450 s on one H100.", "dielectric-dependent r²SCAN hybrid single point of the host alone in the dipole's cell, with a search for lower electronic states, in our DFT code (576 atoms): 139 s on one H200.", "r²SCAN relaxation of the host alone in the perfect supercell, with a search for lower electronic states, in our DFT code (576 atoms): 46 s on one H100.", "r²SCAN relaxation of the defect in the perfect supercell, with a search for lower electronic states, in our DFT code, 4 runs (576 atoms): 89 to 228 s each on one H100.", "HSE06 single point of the defect in the perfect supercell, with a search for lower electronic states, in our DFT code, 3 runs (576 atoms): 152 to 721 s each on one H100.", "HSE06 single point of the host alone in the perfect supercell, with a search for lower electronic states, in our DFT code (576 atoms): 111 s on one H200.", "dielectric-dependent r²SCAN hybrid single point of the defect in the perfect supercell, with a search for lower electronic states, in our DFT code (576 atoms): 660 s on one H100.", "dielectric-dependent r²SCAN hybrid single point of the host alone in the perfect supercell, with a search for lower electronic states, in our DFT code (576 atoms): 148 s on one H200."]}